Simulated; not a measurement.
{"formula": "Mg2MoNi9", "space_group": "R3m", "property": "relaxed structure and formation energy", "method": {"name": "r²SCAN", "program": "dft", "known_error": "On magnetic metals in our tests, it missed measured formation enthalpies by 0.08 eV per atom and volumes by 2% on average. Its competing phases and elements may have used any of our builds. Put on one zero, their energies agreed within 0.13 meV per atom in nine of ten, but about one magnetic run in fifty ended in another state."}, "notes": ["A learned potential took the relaxation's first steps, and DFT finished it. No distortion of lower symmetry was looked for, except any that an order of spins or orbitals brings, so the crystal may be unstable against one.", "The hull is built from a list of measured and predicted phases of these elements, in the same method. Most of those were relaxed by a learned potential and then loosely by DFT, which in a few left the potential's cell as it was.", "In our tests the cohesive energies of 22 transition metals missed by 0.4 eV per atom on average, and a compound carries its elements' errors in proportion.", "The states at the Fermi level are averaged over about 0.1 eV.", "A label such as Mg1 counts that element's sites, in the structure's order.", "The formation energy is relative to hcp Mg, bcc Mo and ferromagnetic fcc Ni.", "Our list of phases has no other structure of this formula, so none was compared."], "caution": "Some of these results are doubtful; see the notes after them.", "values": {"formation_energy_eV_per_atom": -0.051, "energy_above_hull_meV_per_atom": 51, "cohesive_energy_eV_per_atom": 4.29, "band_gap_eV": 0.0, "states_at_fermi_level_per_eV_per_atom": 0.65, "unenhanced_sommerfeld_coefficient_mJ_per_K2_per_mol_of_atoms": 1.54, "density_g_per_cm3": 8.0, "volume_Å3_per_atom": 11.63, "magnetic_order": "ferrimagnetic", "kind_of_order_is_decided_in_this_method": true, "net_moment_μB_per_formula_unit": 1.57, "dimensions_of_bonding": 3, "is_polar": true, "nearest_neighbours_Å": {"Ni–Ni": 2.41, "Mo–Ni": 2.52, "Mg–Ni": 2.55}, "neighbours": {"Mg1": "12 Ni (6 at 2.55, 3 at 2.57 and 3 at 2.61 Å) [anticuboctahedron]", "Mg2": "12 Ni (6 at 2.55 and 6 at 2.58 Å) [cuboctahedron]", "Mo": "12 Ni (3 at 2.52, 3 at 2.53 and 6 at 2.55 Å) [anticuboctahedron]", "Ni1": "8 Ni (2 at 2.41, 4 at 2.49 and 2 at 2.68 Å), 2 Mo at 2.55 Å and 2 Mg at 2.57 and 2.58 Å [anticuboctahedron]", "Ni2": "8 Ni at 2.49 to 2.59 Å, 1 Mo at 2.53 Å and 3 Mg (2 at 2.55 and 1 at 2.61 Å) [cuboctahedron]", "Ni3": "8 Ni at 2.45 to 2.65 Å, 1 Mo at 2.52 Å and 3 Mg (2 at 2.55 and 1 at 2.58 Å) [anticuboctahedron]"}, "shortest_distances_of_other_pairs_Å": {"Mg–Mo": 3.55, "Mg–Mg": 3.61}, "lowest_mixture_of_other_formulas": [{"formula": "MgNi2", "space_group": "P6_3/mmc", "share_of_atoms": 0.5, "formation_energy_eV_per_atom": -0.167, "structure_is_from": "the Materials Project"}, {"formula": "MoNi3", "space_group": "Pmmn", "share_of_atoms": 0.333, "formation_energy_eV_per_atom": -0.054, "structure_is_from": "the Materials Project"}, {"formula": "Ni", "share_of_atoms": 0.167}], "energy_above_that_mixture_meV_per_atom": 51}, "structure": {"cell": {"a": 5.098, "c": 18.604}, "sites": [["Mg", "3a", 0, 0, 0], ["Mg", "3a", 0, 0, 0.2209], ["Mo", "3a", 0, 0, 0.4401], ["Ni", "9b", 0.1578, 0.8422, 0.7767], ["Ni", "9b", 0.1637, 0.8363, 0.5519], ["Ni", "9b", 0.1734, 0.8266, 0.3325]], "relaxed_in": "r²SCAN", "before_relaxation": {"source": "a calculated one, made by putting other elements into a structure from the Materials Project or the Crystallography Open Database and relaxing it with the learned potential PET-OMat", "space_group": "R3m", "cell": {"a": 5.149, "c": 18.669}, "sites": [["Mg", "3a", 0, 0, 0], ["Mg", "3a", 0, 0, 0.222], ["Mo", "3a", 0, 0, 0.4405], ["Ni", "9b", 0.1593, 0.8407, 0.7773], ["Ni", "9b", 0.1631, 0.8369, 0.5524], ["Ni", "9b", 0.1727, 0.8273, 0.3334]]}}, "notes_on_the_results": {"notes": ["DFT often gives a metal weak moments that the real one lacks, so this one's may not be real."]}, "run_times": {"relaxation_and_ground_state": ["The learned potential PET-OMat, first guess at the structure, which DFT may not use (12 atoms): 10 s on 4 vCPUs (Intel Xeon).", "r²SCAN single point, 7 runs (12 atoms): from 18 s (320 k-points, light settings) to 41 s (320 k-points, spin-polarised, light settings) on 4 vCPUs, summing to 4.0 min.", "r²SCAN single point, 3 runs (12 atoms, spin-polarised): from 17 s to 24 s (both of those: 320 k-points, light settings) on 16 vCPUs (AMD EPYC), summing to 63 s.", "r²SCAN relaxation, 2 runs (12 atoms, 5 steps): 21 s (700 k-points) and 22 s (320 k-points, spin-polarised) on 16 vCPUs (AMD EPYC).", "r²SCAN single point with band energies (12 atoms, 700 k-points, bands at 168 k-points, spin-polarised): 41 s on 16 vCPUs (AMD EPYC).", "Together these used 56 vCPU-minutes."]}}